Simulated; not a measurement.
{"material": "amorphous SiO₂/largely crystalline HfO₂ with an oxide layer of 75% Pb and 25% Th", "family": "dipole layers between amorphous silica and largely crystalline hafnia", "design": {"dopant": "Pb", "codopant": "Th", "share": 25}, "added_cations_1e14_per_cm2": {"Pb": 5.44, "Th": 1.81}, "method": "Learned potentials made this structure. NEP89 quenched the two films, and PET-MAD relaxed them, and then, with every mass set to 25 u, melted the middle of the stack at 5000 K, held it at 3200 K for 4.5 ps, cooled it to 1400 K in 9 ps and then to 100 K, and relaxed it. r²SCAN at 500 eV (PAW, Γ point, dipole correction) then relaxed it for up to 12 steps, towards 0.12 eV/Å. Atoms tagged 0 stayed where the potentials put them, and those tagged 2 moved as one body. The undoped stacks' and crystalline oxides' values were calculated beforehand in the DFT code, with the same PAW files. A threshold shift is the vacuum step of a blank, which is the same stack with a layer of HfO₂, less this stack's.", "check_against_measurements": "This method missed its check: for six elements, differences between mean shifts were 0.32 V off, where 0.25 was allowed and predicting no change gives 0.44. That supports a large change's direction, and not its size. The other quantities are unchecked. No measured shift was compared for Pb. No measured shift was compared for Th.", "limits": "There is no silicon channel, gate metal or fixed charge, and the layer was put at the interface by hand. The potentials have no explicit long-range electrostatics. PET-MAD's energies favour large dipoles more than r²SCAN's do, so it probably exaggerates differences between layers. The slab's free faces can set its gap. The melt's height is fixed by an assumed volume for each oxide, which the added thickness mostly repeats.", "note": "This is one small glass. Its step scatters from glass to glass by 0.6 to 1.2 V, depending on the layer, so only the mean of many is a prediction. A state's shares are as the DFT code divides it among the atoms, and another division would give other shares.", "zero_of_the_shifts": "The blank only adds HfO₂ to HfO₂, which should shift nothing, yet its vacuum step lies 0.26 ± 0.05 V from that of the stack with no layer, for an unknown cause. So the zero of these shifts is unsure by about that much, and those from the blank were mostly more negative than the measured ones.", "threshold_shift_of_all_cells_V": {"mean": -0.705, "standard_error": 0.078, "cells": 128, "mean_from_the_stack_with_no_layer": -0.44}, "r2SCAN": {"vacuum_step_hafnia_less_silica_eV": -0.859, "slab_gap_eV": 3.266, "highest_filled_state_shares": {"O": 0.75, "Si": 0.02, "Hf": 0.02, "Pb": 0.21, "Th": 0.01}, "lowest_empty_state_shares": {"O": 0.39, "Si": 0.02, "Hf": 0.05, "Pb": 0.52, "Th": 0.03}, "threshold_shift_V": -0.76, "largest_force_left_eV_per_angstrom": 0.115, "dopants": {"Pb": {"effective_coordination_number": 3.41, "oxygen_bond_angstrom": 2.356, "share_of_its_oxygens_on_Si": 0.5, "share_of_its_oxygens_on_Hf": 0.56}, "Th": {"effective_coordination_number": 5.75, "oxygen_bond_angstrom": 2.342, "share_of_its_oxygens_on_Si": 0.5, "share_of_its_oxygens_on_Hf": 0.5}}, "Si_O_Si_bridges": 41, "oxygens_on_one_Si": 14, "O_O_bonds": 0}, "structure_from_the_learned_potentials": {"cell_angstrom": [10.5, 10.5, 30.0], "elements": "O O O O O O Si Si O Si Si O Si Si O O O Si O O O O O Si O Si O O O O O O Si O O Si Si Si O Si O O O O Si O O O Si O O Si Si Si O Si O O O Si O Si O O O Si O O O Si O O O Hf O Hf O O Hf O O O O O Hf Hf O O O O O O Hf O Hf O O O O Hf O O O O O O Hf Hf Hf Hf O O Hf O O O Hf Hf O O O Hf O O O Hf Hf Hf O Hf O O O Hf Hf O O Hf O O O O O Hf Pb O Pb O Pb O O O Pb O Pb O Th O O O Pb Th", "tags": "010010110101110000001111100001100101110110010101000011100010001111111111211221122212122212112112111122211112121122222122212122222121121112112111111111111111111111", "positions_angstrom": [[6.141, 8.973, 7.516], [8.891, 2.557, 13.485], [9.391, 1.949, 9.276], [10.166, 5.298, 6.47], [0.994, 7.655, 10.026], [6.963, 2.756, 8.629], [8.362, 3.185, 9.355], [8.683, 1.025, 12.961], [1.742, 6.793, 5.698], [4.601, 8.785, 10.676], [8.683, 5.002, 7.076], [2.844, 2.801, 11.149], [8.082, 3.94, 13.935], [4.924, 9.672, 15.383], [5.403, 3.307, 6.671], [3.148, 7.397, 7.875], [1.824, 9.548, 8.199], [3.17, 6.574, 6.47], [3.683, 3.306, 8.649], [4.172, 9.455, 9.265], [5.792, 9.689, 11.325], [2.241, 0.927, 12.889], [9.866, 5.783, 10.808], [3.165, 3.975, 10.108], [5.16, 7.313, 10.331], [0.199, 6.823, 6.22], [8.494, 9.266, 6.792], [4.538, 7.1, 5.742], [6.724, 8.22, 5.221], [0.45, 8.98, 15.49], [8.486, 4.456, 15.453], [7.877, 6.436, 6.855], [0.592, 8.653, 8.786], [1.89, 5.017, 9.951], [10.077, 9.801, 9.27], [9.032, 0.433, 9.777], [0.968, 6.154, 10.766], [5.686, 0.127, 12.642], [7.638, 0.006, 9.03], [8.469, 5.132, 11.324], [4.952, 9.727, 13.776], [3.407, 5.007, 6.722], [8.854, 4.558, 8.65], [1.569, 6.291, 12.249], [5.357, 8.448, 6.159], [8.536, 5.154, 12.935], [4.016, 9.436, 6.501], [0.862, 1.023, 16.05], [8.147, 7.855, 6.01], [7.968, 3.675, 6.391], [6.979, 1.038, 6.683], [7.304, 10.127, 7.504], [10.295, 10.447, 15.389], [5.57, 5.794, 10.098], [3.445, 3.179, 13.748], [4.506, 4.257, 7.637], [0.11, 7.644, 7.622], [5.345, 5.358, 8.551], [7.154, 0.553, 13.193], [3.329, 9.028, 7.95], [9.567, 7.525, 5.242], [6.842, 2.643, 7.019], [8.298, 3.558, 10.913], [4.81, 1.438, 12.322], [3.395, 8.587, 11.722], [3.314, 2.068, 12.553], [4.426, 4.834, 10.812], [2.707, 5.979, 15.185], [7.081, 5.746, 10.695], [9.493, 4.752, 16.702], [9.02, 0.567, 11.406], [9.049, 0.311, 16.428], [10.281, 3.593, 24.777], [10.191, 1.47, 17.769], [6.4, 7.722, 20.875], [10.279, 10.284, 23.252], [5.03, 9.165, 22.965], [6.841, 5.141, 21.172], [5.074, 6.1, 20.48], [5.029, 6.443, 22.765], [5.03, 3.914, 22.955], [6.778, 3.594, 24.775], [3.082, 3.31, 17.148], [8.529, 9.169, 22.959], [4.977, 1.892, 20.766], [6.78, 5.032, 23.246], [10.282, 6.4, 24.717], [10.277, 1.15, 24.729], [6.359, 9.16, 15.954], [1.529, 9.164, 22.96], [9.753, 5.23, 20.983], [3.245, 5.267, 21.1], [1.529, 7.691, 24.349], [3.437, 0.062, 21.101], [3.054, 4.09, 19.006], [8.53, 3.918, 22.963], [5.596, 8.842, 18.51], [0.12, 7.738, 20.978], [8.816, 4.968, 18.2], [5.117, 9.295, 20.392], [5.037, 1.192, 22.768], [8.53, 6.446, 22.763], [3.277, 8.84, 24.779], [6.694, 10.498, 21.133], [6.595, 5.889, 18.952], [8.783, 0.159, 18.991], [7.024, 3.813, 18.993], [1.53, 2.444, 24.354], [8.187, 6.69, 20.605], [5.029, 7.693, 24.352], [3.889, 5.979, 18.624], [6.947, 2.531, 20.632], [10.282, 5.03, 23.246], [3.28, 6.397, 24.721], [1.534, 6.441, 22.763], [10.278, 8.841, 24.776], [3.28, 10.278, 23.251], [10.259, 9.033, 19.549], [6.779, 6.4, 24.72], [6.78, 8.842, 24.778], [8.531, 1.198, 22.768], [1.472, 1.338, 20.637], [1.532, 3.911, 22.959], [8.697, 7.914, 19.132], [3.281, 3.591, 24.776], [3.281, 5.03, 23.246], [8.529, 7.696, 24.348], [5.031, 2.446, 24.35], [3.282, 1.149, 24.72], [8.585, 1.317, 20.702], [1.526, 1.191, 22.771], [3.711, 7.806, 20.623], [1.394, 8.029, 18.744], [6.78, 10.284, 23.253], [10.295, 4.053, 19.532], [10.27, 10.438, 21.146], [0.915, 0.237, 18.882], [8.53, 2.446, 24.354], [4.928, 0.726, 15.995], [8.864, 2.611, 19.027], [6.784, 1.151, 24.728], [10.319, 3.374, 16.982], [3.088, 2.604, 20.591], [1.887, 6.865, 20.505], [1.692, 3.855, 15.157], [0.033, 5.938, 16.391], [5.187, 3.298, 15.494], [3.65, 8.835, 15.946], [3.61, 6.32, 13.029], [5.034, 3.752, 19.589], [9.757, 0.176, 13.862], [1.372, 5.311, 19.214], [5.613, 6.97, 17.225], [5.09, 0.729, 19.168], [1.45, 9.491, 12.34], [10.316, 2.508, 21.025], [6.805, 0.175, 17.587], [6.67, 2.555, 17.511], [1.247, 2.656, 18.976], [6.525, 3.7, 13.823], [3.044, 0.927, 17.381], [1.749, 7.431, 16.526]]}, "structure_after_r2SCAN": {"cell_angstrom": [10.5, 10.5, 30.0], "elements": "O O O O O O Si Si O Si Si O Si Si O O O Si O O O O O Si O Si O O O O O O Si O O Si Si Si O Si O O O O Si O O O Si O O Si Si Si O Si O O O Si O Si O O O Si O O O Si O O O Hf O Hf O O Hf O O O O O Hf Hf O O O O O O Hf O Hf O O O O Hf O O O O O O Hf Hf Hf Hf O O Hf O O O Hf Hf O O O Hf O O O Hf Hf Hf O Hf O O O Hf Hf O O Hf O O O O O Hf Pb O Pb O Pb O O O Pb O Pb O Th O O O Pb Th", "tags": "010010110101110000001111100001100101110110010101000011100010001111111111211221122212122212112112111122211112121122222122212122222121121112112111111111111111111111", "positions_angstrom": [[6.141, 8.973, 7.516], [8.69, 2.465, 13.5], [9.391, 1.949, 9.276], [10.166, 5.298, 6.47], [0.918, 7.648, 10.045], [6.963, 2.756, 8.629], [8.363, 3.181, 9.353], [8.484, 0.948, 12.927], [1.742, 6.793, 5.698], [4.539, 8.738, 10.664], [8.683, 5.002, 7.076], [2.668, 2.815, 11.054], [7.798, 3.817, 13.889], [4.469, 9.546, 15.194], [5.403, 3.307, 6.671], [3.148, 7.397, 7.875], [1.824, 9.548, 8.199], [3.17, 6.574, 6.47], [3.683, 3.306, 8.649], [4.172, 9.455, 9.265], [5.693, 9.689, 11.299], [2.08, 0.937, 12.805], [9.789, 5.766, 10.868], [3.08, 3.992, 10.058], [5.168, 7.304, 10.31], [0.199, 6.823, 6.22], [8.494, 9.266, 6.792], [4.538, 7.1, 5.742], [6.724, 8.22, 5.221], [-0.008, 8.76, 15.556], [8.031, 4.335, 15.435], [7.877, 6.436, 6.855], [0.592, 8.653, 8.786], [1.812, 5.043, 9.881], [10.077, 9.801, 9.27], [9.025, 0.431, 9.772], [0.894, 6.137, 10.755], [5.489, 0.158, 12.564], [7.638, 0.006, 9.03], [8.397, 5.089, 11.361], [4.631, 9.779, 13.618], [3.407, 5.007, 6.722], [8.854, 4.558, 8.65], [1.49, 6.204, 12.243], [5.357, 8.448, 6.159], [8.353, 5.058, 12.971], [4.016, 9.436, 6.501], [0.389, 0.842, 15.977], [8.147, 7.855, 6.01], [7.968, 3.675, 6.391], [6.979, 1.038, 6.683], [7.304, 10.127, 7.504], [9.856, 10.219, 15.347], [5.515, 5.772, 10.11], [3.199, 3.234, 13.618], [4.506, 4.257, 7.637], [0.11, 7.644, 7.622], [5.345, 5.358, 8.551], [6.939, 0.545, 13.164], [3.329, 9.028, 7.95], [9.567, 7.525, 5.242], [6.842, 2.643, 7.019], [8.279, 3.524, 10.913], [4.635, 1.475, 12.205], [3.295, 8.492, 11.634], [3.134, 2.086, 12.447], [4.33, 4.836, 10.791], [2.366, 5.718, 15.176], [7.014, 5.683, 10.718], [9.071, 4.61, 16.651], [8.892, 0.56, 11.384], [8.554, 0.113, 16.292], [9.692, 3.353, 24.604], [9.686, 1.287, 17.639], [5.83, 7.493, 20.684], [9.69, 10.043, 23.079], [4.441, 8.925, 22.792], [6.3, 4.935, 20.981], [4.518, 5.882, 20.296], [4.44, 6.203, 22.593], [4.441, 3.673, 22.783], [6.188, 3.354, 24.602], [2.639, 3.04, 16.992], [7.94, 8.928, 22.786], [4.463, 1.666, 20.603], [6.19, 4.792, 23.073], [9.693, 6.159, 24.544], [9.688, 0.91, 24.556], [5.861, 8.967, 15.804], [0.94, 8.923, 22.787], [9.232, 4.98, 20.87], [2.69, 5.042, 20.922], [0.94, 7.451, 24.176], [2.824, -0.188, 20.922], [2.532, 3.845, 18.85], [7.941, 3.678, 22.79], [4.984, 8.609, 18.325], [-0.566, 7.472, 20.798], [8.369, 4.825, 18.139], [4.529, 9.052, 20.215], [4.448, 0.952, 22.595], [7.94, 6.206, 22.59], [2.687, 8.599, 24.606], [6.072, 10.283, 20.959], [6.048, 5.657, 18.748], [8.237, -0.018, 18.835], [6.511, 3.611, 18.866], [0.94, 2.204, 24.181], [7.672, 6.488, 20.435], [4.44, 7.452, 24.179], [3.348, 5.752, 18.398], [6.416, 2.315, 20.487], [9.693, 4.79, 23.073], [2.691, 6.156, 24.548], [0.945, 6.2, 22.59], [9.689, 8.6, 24.603], [2.69, 10.037, 23.078], [9.674, 8.813, 19.383], [6.19, 6.16, 24.547], [6.191, 8.601, 24.605], [7.942, 0.958, 22.595], [0.986, 1.077, 20.477], [0.942, 3.671, 22.786], [8.066, 7.766, 18.961], [2.692, 3.351, 24.603], [2.691, 4.789, 23.073], [7.94, 7.456, 24.175], [4.442, 2.206, 24.177], [2.693, 0.909, 24.548], [8.07, 1.121, 20.551], [0.936, 0.951, 22.598], [3.126, 7.56, 20.444], [0.841, 7.803, 18.648], [6.191, 10.043, 23.08], [9.804, 3.815, 19.431], [9.687, 10.184, 20.986], [0.361, 0.02, 18.749], [7.941, 2.205, 24.182], [4.455, 0.555, 15.898], [8.343, 2.434, 18.899], [6.195, 0.911, 24.555], [9.854, 3.21, 16.911], [2.567, 2.38, 20.458], [1.288, 6.629, 20.389], [1.324, 3.638, 15.06], [-0.343, 5.741, 16.303], [4.884, 3.24, 15.405], [3.142, 8.682, 15.564], [3.458, 6.049, 13.146], [4.506, 3.529, 19.429], [9.476, -0.013, 13.79], [0.862, 5.085, 19.088], [5.105, 6.747, 17.039], [4.524, 0.521, 18.99], [1.496, 9.361, 12.557], [9.801, 2.252, 20.873], [6.283, -0.037, 17.457], [6.18, 2.348, 17.379], [0.764, 2.427, 18.83], [6.251, 3.546, 13.703], [2.559, 0.685, 17.244], [1.369, 7.202, 16.475]]}, "run_times": ["melt and quench of 2 cells with the learned potential PET-MAD, 64 runs (162 atoms): 2,107 to 6,017 s each on 4 vCPUs (AMD EPYC, Intel Xeon).", "r²SCAN relaxation, 128 runs (162 atoms): 150 to 1,161 s each on 16 vCPUs (AMD EPYC, Intel Xeon).", "HSE06 single point, 4 runs (162 atoms): 513 to 1,019 s each on 16 vCPUs (AMD EPYC, Intel Xeon)."]}